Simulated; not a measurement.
{"formula": "Ir3Te2Se4", "space_group": "C2/m", "property": "optical response and colour of a metal", "method": {"name": "r²SCAN", "program": "dft", "known_error": "In our tests on 21 metals, its reflectance near 633 nm missed the measured one by 4 percentage points in the median, but by 19 to 28 in copper, TiN and AuAl₂, and in an earlier test by 38 in VN."}, "notes": ["The spectrum is that of independent particles, without local fields or spin–orbit coupling. The free electrons' damping isn't calculated, but taken as 0.1 eV. The transitions between bands are smeared by 0.1 eV, and their lifetimes, which would smooth peaks and dips, are left out.", "A reflectance is a flat surface's at normal incidence, and the colour is that of its mirror reflection in daylight. They and ε are means over polarisations. The film is free-standing and has that mean ε, and the sunlight is AM1.5G. The sphere is far smaller than the wavelength, and a value for a range is a mean over photon energy.", "The lowest plasmon is taken as the first energy at which ε₁ rises through zero with an ε₂ under 2, or under 5 if that zero is sharp. The strongest peak of energy loss can lie far higher. Over 8 eV ε₁ often grazes zero, so the plasmon can be many eV wide, and another zero could have counted. Its energy hasn't been tested against measurement."], "structure": {"cell": {"a": 19.121, "b": 3.845, "c": 5.097, "beta": 90.25}, "sites": [["Ir", "2a", 0, 0, 0], ["Ir", "4i", 0.3451, 0, 0.4942], ["Te", "4i", 0.218, 0, 0.2491], ["Se", "4i", 0.1172, 0, 0.7866], ["Se", "4i", 0.4586, 0, 0.7209]], "relaxed_in": "r²SCAN", "starting_structure": "a calculated one from the Open Quantum Materials Database"}, "values": {"unscreened_plasma_energy_of_free_electrons_eV": 2.06, "least_unscreened_plasma_energy_over_polarisations_eV": 1.19, "polarisation_of_plasmon_and_onset": "in the direction in which the crystal conducts best", "lowest_plasmon_eV": 21.35, "interband_onset_eV": null, "reflectance_percent": {"450 nm": 50, "550 nm": 49, "633 nm": 47, "650 nm": 47}, "permittivity_at_633_nm": {"ε1": 18, "ε2": 17}, "interband_ε2": {"0.5 eV": 24, "0.75 eV": 7.6, "1 eV": 13, "1.25 eV": 14, "1.5 eV": 13, "2 eV": 18, "3 eV": 21, "5 eV": 9.1}, "colour_CIELAB": {"L*": 75, "a*": -1, "b*": -1, "C*": 1}, "sunlight_absorbed_by_an_opaque_piece_percent": 53, "daylight_through_a_10_nm_film_percent": 21, "width_of_hyperbolic_range_eV": 0.0, "absorption_of_a_small_sphere_in_water_um2_per_um3": {"400 to 700 nm": 8.4, "700 to 1350 nm": 3.1}, "mean_interband_ε2_from_800_to_2500_nm": 13}, "ground_state": {"method": "r²SCAN", "program": "dft", "energy_above_hull_meV_per_atom": 28, "magnetic_order": "none"}, "notes_on_the_results": {"notes": ["The free electrons' plasma energy is 2.06 eV (2.5 along b, 2.2 at 36° from c and 1.2 at 36° from a). The plasmon is given for light polarised in the direction in which the crystal conducts best. That polarisation's ε₁ first rises through zero at 0.58 eV, but with an ε₂ of 6.6 that is too damped to count as a plasmon. The lowest zero that is sharp, or has little loss, is the plasmon at 21.35 eV.", "Up to 8 eV, the mean ε₂ of the transitions between bands has a local peak of 21 at 2.9 eV. For light polarised in the direction in which the crystal conducts best, the ε₂ of the transitions between bands is already over 1 at 0.3 eV, the lowest energy that is looked at, so no onset is given. A clear window, in which it stays under 1 just above the plasmon, is looked for only where the plasmon lies under 5 eV.", "At 633 nm, depending on the polarisation, the reflectance runs from 42 to 51%, a contrast of 8 points by the unrounded values.", "The absorption of a small sphere of it in water has no strong, clear peak between 0.5 and 5 eV, but rises to 57 μm² per μm³ by 5 eV. The sphere's plasmon needs ε₁ near −3.5 and a small ε₂.", "From 6.20 eV to 7.32 eV, ε₁ is negative for one polarisation and positive for another, and that is the widest of several such stretches. But to count as hyperbolic it has to be larger in size than ε₂ in both, and no such range is 0.05 eV wide. Within that stretch it comes nearest at 6.38 eV, where ε is −0.95 + 5.8i along c and 0.89 + 5.5i along b."]}, "run_times": {"this_property": ["r²SCAN single point with independent-particle optics (9 atoms, 336 k-points, 168-point k-mesh for the optics, 144 bands, k·p interpolation between the k-points): 2.4 min on 4 vCPUs (AMD EPYC)."]}}